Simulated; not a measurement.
{"material": "amorphous P₀.₉B₀.₁O₂.₄ on Ge", "family": "amorphous insulators on silicon, germanium and other cubic channels", "design": {"channel": "Ge", "host": "P", "guest": "B", "share": 0.1, "nitrogen": 0}, "what": "one periodic stack of amorphous P₀.₉B₀.₁O₂.₄ and Ge(001), with two interfaces", "formula": "B4Ge88O112P36", "method": "A stack is periodic, with two abrupt interfaces on Ge(001), and has no native oxide, interlayer, hydrogen or fixed charge. The insulator has just enough extra anions to take the electrons of the faces' cut bonds. The insulator was melted and quenched between the faces by the learned potential PET-MAD, with every mass set to 25 u, under restraints that keep the channel whole, its back bonds free of anions, the anions apart and the film unpolarised. Then r²SCAN relaxed it for up to about eight steps at one k-point, with the channel's inner planes held, and lined up the two sides by the potentials at their atoms. The insulator's edges are medians over 5 cells of the glass alone, which PET-MAD quenched and r²SCAN relaxed. They are from PBE0 with 1/ε∞ of exact exchange, in one snapshot of PET-MAD's zero-point and 300 K vibrations. The channel's edges are HSE06's at r²SCAN's lattice, with the valence edge raised as spin–orbit coupling raises r²SCAN's. The code is our DFT code, but for the channel's lattice and spin–orbit shift and the glass's ε∞, which are VASP's.", "check_against_measurements": {"summary": "This method failed its check, against internal photoemission from one group on 12 channels and photoemission from seven groups on silicon. Between channels, a change in the insulator's conduction edge over the channel's valence edge was 0.68 eV off (root mean square), where 0.5 was allowed and predicting no change gives 0.70. A change of insulator was 0.69 eV off for electrons, against 0.64, and 0.87 for holes, against 0.92. Without silica, both were about twice as far off as predicting no change. Against internal photoemission, the conduction edges of insulators other than silica lay 0.5 eV too low on silicon, on average, and 0.5 eV too high on germanium. Barriers for holes were 0.7 eV too high on average, and Al₂O₃'s and HfO₂'s on silicon 0.9 to 2.3 eV too high. Nine of the alloy channels weren't compared, SiGe among them. The channel's gap, which the barrier for electrons subtracts, is unchecked, as are the density, the permittivity and the bonds.", "properties": {}}, "caveats": ["The potential feels no long-range field, and it sets where the ions near the interface end up, and so the interface's dipole. Melting eight pairs again in r²SCAN moved their mean barriers by up to 0.7 eV, and the standard errors leave that out.", "A stack has a gap if r²SCAN gives it over 0.3 eV at its one k-point. The others are averaged in, and the mean is unsound if they are the majority.", "By our own rule, a cell is partly crystallised if its cations' strongest Bragg peak is over half a perfect crystal's. Glassy ones have 0.15 to 0.4 of it, and some lie between.", "The hybrid's gaps of these glasses can miss those of real films by about 2 eV either way. Silica's is 9.9 eV against a measured 8.9 (Afanas'ev and Stesmans, 2000)."], "this_stack": {"electron_barrier_ev": 4.808, "hole_barrier_ev": 4.198, "r2scan_gap_at_one_k_point_ev": 0.029}, "mean_of_all_stacks": {"electron_barrier_ev": 4.708, "hole_barrier_ev": 4.3, "percent_with_a_gap": 60.0}, "partly_crystallised": false, "strongest_bragg_peak_of_the_cations": 0.208, "mean_atom_of_the_channel_faces": {"bonds_to_insulator_anions": 2.312, "bonds_to_insulator_cations": 0.0, "bonds_along_the_face": 0.0, "share_with_under_four_bonds": 0.0}, "largest_force_left_ev_angstrom": 0.113, "quench_ps": 14.1, "structure_from_learned_potential": {"lattice_angstrom": [[11.361, 0.0, 0.0], [0.0, 11.361, 0.0], [0.0, 0.0, 38.458]], "sites_fractional": [["Ge", 0.0277, 0.0358, 0.3661], ["Ge", 0.2323, 0.2372, 0.3638], ["Ge", 0.021, 0.5317, 0.362], ["Ge", 0.2439, 0.744, 0.373], ["Ge", 0.4737, 0.964, 0.3713], ["Ge", 0.7554, 0.2461, 0.3727], ["Ge", 0.5205, 0.5549, 0.3792], ["Ge", 0.7382, 0.728, 0.3592], ["Ge", 0.1241, 0.3781, 0.3295], ["Ge", 0.3832, 0.1209, 0.3344], ["Ge", 0.1302, 0.8764, 0.3345], ["Ge", 0.3745, 0.6282, 0.3344], ["Ge", 0.6184, 0.3856, 0.3383], ["Ge", 0.8779, 0.135, 0.331], ["Ge", 0.6178, 0.876, 0.3309], ["Ge", 0.8788, 0.624, 0.3245], ["Ge", 0.0007, 0.2537, 0.2938], ["Ge", 0.254, 0.0009, 0.2967], ["Ge", 0.0051, 0.7588, 0.2947], ["Ge", 0.2554, 0.5007, 0.2959], ["Ge", 0.506, 0.2526, 0.298], ["Ge", 0.7513, 0.0015, 0.2964], ["Ge", 0.4974, 0.7488, 0.2951], ["Ge", 0.7459, 0.491, 0.2954], ["Ge", 0.125, 0.125, 0.2585], ["Ge", 0.375, 0.375, 0.2585], ["Ge", 0.125, 0.625, 0.2585], ["Ge", 0.375, 0.875, 0.2585], ["Ge", 0.625, 0.125, 0.2585], ["Ge", 0.875, 0.375, 0.2585], ["Ge", 0.625, 0.625, 0.2585], ["Ge", 0.875, 0.875, 0.2585], ["Ge", 0.0, 0.0, 0.2216], ["Ge", 0.25, 0.25, 0.2216], ["Ge", 0.0, 0.5, 0.2216], ["Ge", 0.25, 0.75, 0.2216], ["Ge", 0.5, 0.0, 0.2216], ["Ge", 0.75, 0.25, 0.2216], ["Ge", 0.5, 0.5, 0.2216], ["Ge", 0.75, 0.75, 0.2216], ["Ge", 0.125, 0.375, 0.1846], ["Ge", 0.375, 0.125, 0.1846], ["Ge", 0.125, 0.875, 0.1846], ["Ge", 0.375, 0.625, 0.1846], ["Ge", 0.625, 0.375, 0.1846], ["Ge", 0.875, 0.125, 0.1846], ["Ge", 0.625, 0.875, 0.1846], ["Ge", 0.875, 0.625, 0.1846], ["Ge", 0.0, 0.25, 0.1477], ["Ge", 0.25, 0.0, 0.1477], ["Ge", 0.0, 0.75, 0.1477], ["Ge", 0.25, 0.5, 0.1477], ["Ge", 0.5, 0.25, 0.1477], ["Ge", 0.75, 0.0, 0.1477], ["Ge", 0.5, 0.75, 0.1477], ["Ge", 0.75, 0.5, 0.1477], ["Ge", 0.125, 0.125, 0.1108], ["Ge", 0.375, 0.375, 0.1108], ["Ge", 0.125, 0.625, 0.1108], ["Ge", 0.375, 0.875, 0.1108], ["Ge", 0.625, 0.125, 0.1108], ["Ge", 0.875, 0.375, 0.1108], ["Ge", 0.625, 0.625, 0.1108], ["Ge", 0.875, 0.875, 0.1108], ["Ge", 0.0051, 0.9958, 0.0733], ["Ge", 0.2547, 0.2452, 0.0748], ["Ge", 0.9988, 0.4962, 0.0727], ["Ge", 0.2515, 0.7504, 0.0745], ["Ge", 0.4985, 0.0059, 0.0732], ["Ge", 0.7547, 0.2463, 0.0723], ["Ge", 0.5033, 0.4986, 0.0722], ["Ge", 0.7461, 0.7542, 0.0726], ["Ge", 0.1282, 0.3616, 0.0382], ["Ge", 0.3576, 0.1105, 0.036], ["Ge", 0.1434, 0.8838, 0.0362], ["Ge", 0.3785, 0.6319, 0.0374], ["Ge", 0.6283, 0.371, 0.0347], ["Ge", 0.879, 0.1147, 0.036], ["Ge", 0.6263, 0.8875, 0.0359], ["Ge", 0.8716, 0.6277, 0.0372], ["Ge", 0.0383, 0.2071, 0.0001], ["Ge", 0.2493, 0.983, 0.9841], ["Ge", 0.0267, 0.7338, 0.0055], ["Ge", 0.2301, 0.516, 0.006], ["Ge", 0.4849, 0.246, 0.0012], ["Ge", 0.7557, 0.9992, 0.9905], ["Ge", 0.4766, 0.7855, 0.0012], ["Ge", 0.759, 0.4945, 0.9978], ["O", 0.7512, 0.6647, 0.5437], ["O", 0.817, 0.5764, 0.6505], ["P", 0.8667, 0.8743, 0.8353], ["O", 0.2864, 0.1, 0.8754], ["O", 0.6995, 0.5605, 0.9605], ["O", 0.2949, 0.3387, 0.3957], ["O", 0.3943, 0.4284, 0.9119], ["O", 0.8511, 0.2901, 0.6644], ["P", 0.0288, 0.1876, 0.8139], ["O", 0.8663, 0.3933, 0.9812], ["O", 0.0421, 0.885, 0.6179], ["O", 0.6435, 0.1292, 0.4545], ["O", 0.9846, 0.8655, 0.5574], ["O", 0.2614, 0.7228, 0.4215], ["O", 0.0465, 0.2907, 0.6297], ["O", 0.5171, 0.4255, 0.8563], ["O", 0.1766, 0.901, 0.9496], ["P", 0.905, 0.8911, 0.5244], ["O", 0.1043, 0.6534, 0.5536], ["O", 0.9311, 0.8163, 0.4441], ["P", 0.6434, 0.9942, 0.9149], ["O", 0.7521, 0.6997, 0.4642], ["O", 0.1069, 0.0467, 0.5758], ["O", 0.9715, 0.4613, 0.9243], ["O", 0.0021, 0.1109, 0.7802], ["O", 0.5005, 0.0002, 0.9184], ["P", 0.9208, 0.2952, 0.6279], ["P", 0.2527, 0.971, 0.8638], ["P", 0.8962, 0.8226, 0.9458], ["P", 0.7615, 0.4922, 0.6247], ["O", 0.7704, 0.1501, 0.9726], ["O", 0.1272, 0.1414, 0.384], ["O", 0.6995, 0.1052, 0.3888], ["O", 0.6951, 0.5514, 0.5958], ["O", 0.1051, 0.6015, 0.0018], ["O", 0.5832, 0.8061, 0.5189], ["O", 0.9136, 0.9747, 0.8613], ["O", 0.9095, 0.7524, 0.7221], ["O", 0.7556, 0.9503, 0.433], ["B", 0.9055, 0.3856, 0.4178], ["O", 0.9965, 0.7432, 0.9601], ["P", 0.9626, 0.4824, 0.4816], ["P", 0.7454, 0.1143, 0.6127], ["O", 0.0226, 0.2711, 0.9575], ["O", 0.8364, 0.2809, 0.9244], ["O", 0.5182, 0.132, 0.9686], ["P", 0.7631, 0.909, 0.6607], ["O", 0.8838, 0.4694, 0.5108], ["P", 0.3856, 0.4455, 0.9499], ["O", 0.1209, 0.6335, 0.3786], ["O", 0.56, 0.7299, 0.9656], ["P", 0.4376, 0.1031, 0.9376], ["O", 0.3871, 0.3335, 0.4542], ["O", 0.4183, 0.962, 0.6534], ["O", 0.9255, 0.7648, 0.5054], ["P", 0.0163, 0.8856, 0.8818], ["B", 0.8681, 0.6866, 0.6345], ["O", 0.9362, 0.9907, 0.5028], ["O", 0.0382, 0.8823, 0.6812], ["O", 0.3195, 0.5305, 0.4475], ["O", 0.7775, 0.8864, 0.5385], ["O", 0.5169, 0.7451, 0.6576], ["P", 0.0782, 0.7971, 0.6492], ["P", 0.0847, 0.9231, 0.5805], ["O", 0.2914, 0.6221, 0.5677], ["O", 0.8608, 0.189, 0.6066], ["O", 0.4719, 0.6537, 0.4173], ["P", 0.6771, 0.7822, 0.5434], ["O", 0.9253, 0.235, 0.8308], ["O", 0.6779, 0.9281, 0.8846], ["O", 0.9603, 0.6095, 0.4622], ["O", 0.9538, 0.9076, 0.7997], ["O", 0.3619, 0.8625, 0.3774], ["O", 0.3338, 0.9293, 0.482], ["P", 0.8765, 0.7173, 0.4702], ["O", 0.797, 0.7596, 0.9313], ["O", 0.6748, 0.9534, 0.9518], ["P", 0.2299, 0.7333, 0.5483], ["O", 0.2003, 0.7557, 0.5073], ["O", 0.1136, 0.9816, 0.8723], ["O", 0.3881, 0.8978, 0.985], ["P", 0.2232, 0.8137, 0.9215], ["P", 0.3302, 0.8158, 0.4986], ["P", 0.5069, 0.8719, 0.6584], ["B", 0.3397, 0.4328, 0.4682], ["O", 0.3946, 0.3312, 0.972], ["O", 0.1314, 0.0905, 0.9908], ["O", 0.6761, 0.4055, 0.6447], ["B", 0.7484, 0.6678, 0.582], ["O", 0.839, 0.8184, 0.3858], ["O", 0.8309, 0.9435, 0.6939], ["O", 0.9556, 0.9115, 0.9183], ["O", 0.8798, 0.909, 0.9782], ["O", 0.6381, 0.3153, 0.9515], ["O", 0.3629, 0.7891, 0.5377], ["O", 0.8384, 0.2904, 0.4097], ["P", 0.418, 0.3204, 0.4139], ["O", 0.3906, 0.7126, 0.4755], ["O", 0.3316, 0.3045, 0.8628], ["O", 0.8572, 0.6879, 0.5987], ["O", 0.1451, 0.2703, 0.5082], ["O", 0.1694, 0.4371, 0.5524], ["O", 0.1548, 0.197, 0.819], ["O", 0.2884, 0.7126, 0.9341], ["O", 0.6775, 0.0832, 0.5826], ["P", 0.3941, 0.4385, 0.8661], ["P", 0.6533, 0.0539, 0.4245], ["O", 0.4846, 0.5274, 0.9644], ["P", 0.8668, 0.896, 0.4172], ["O", 0.9838, 0.7008, 0.6483], ["O", 0.9875, 0.9612, 0.7376], ["O", 0.2013, 0.7662, 0.6502], ["P", 0.7237, 0.2243, 0.9412], ["O", 0.9302, 0.4727, 0.395], ["O", 0.281, 0.9342, 0.829], ["P", 0.7104, 0.2911, 0.6674], ["O", 0.8604, 0.4069, 0.6095], ["O", 0.9565, 0.9898, 0.407], ["O", 0.0998, 0.4841, 0.491], ["O", 0.4973, 0.4297, 0.4075], ["O", 0.6305, 0.9369, 0.6677], ["P", 0.1754, 0.3922, 0.5136], ["O", 0.6586, 0.2848, 0.7013], ["O", 0.548, 0.9743, 0.4129], ["O", 0.5738, 0.6171, 0.9078], ["O", 0.8009, 0.0031, 0.6331], ["O", 0.4347, 0.2028, 0.9103], ["O", 0.6818, 0.1321, 0.9129], ["O", 0.7939, 0.0256, 0.7669], ["O", 0.2648, 0.4935, 0.9608], ["O", 0.1117, 0.7886, 0.8978], ["O", 0.6637, 0.6166, 0.3829], ["P", 0.9178, 0.0018, 0.7723], ["O", 0.3031, 0.434, 0.502], ["O", 0.1959, 0.8393, 0.5729], ["O", 0.3137, 0.0803, 0.9492], ["P", 0.1671, 0.5528, 0.5757], ["P", 0.943, 0.8686, 0.7106], ["O", 0.6748, 0.1848, 0.642], ["P", 0.3618, 0.6584, 0.4393], ["O", 0.9678, 0.7882, 0.8552], ["P", 0.9297, 0.3642, 0.9451], ["O", 0.3038, 0.524, 0.8574], ["O", 0.7848, 0.7866, 0.65], ["O", 0.4721, 0.2088, 0.4033], ["O", 0.6619, 0.7706, 0.5842], ["P", 0.3954, 0.1868, 0.8688], ["O", 0.3005, 0.8924, 0.8948], ["O", 0.1346, 0.5281, 0.6111], ["P", 0.5841, 0.6144, 0.9451], ["O", 0.9518, 0.3916, 0.4514], ["O", 0.4893, 0.141, 0.8475]]}, "structure_after_r2scan": {"lattice_angstrom": [[11.361, 0.0, 0.0], [0.0, 11.361, 0.0], [0.0, 0.0, 38.458]], "sites_fractional": [["Ge", 0.0247, 0.0381, 0.3667], ["Ge", 0.2275, 0.2376, 0.363], ["Ge", 0.0223, 0.529, 0.3649], ["Ge", 0.2455, 0.754, 0.3715], ["Ge", 0.4708, 0.9697, 0.3711], ["Ge", 0.7489, 0.2557, 0.3674], ["Ge", 0.5137, 0.5547, 0.3797], ["Ge", 0.7311, 0.7284, 0.3612], ["Ge", 0.1202, 0.3789, 0.3295], ["Ge", 0.3799, 0.1236, 0.3342], ["Ge", 0.1254, 0.8803, 0.3341], ["Ge", 0.3735, 0.6314, 0.3348], ["Ge", 0.6111, 0.3894, 0.336], ["Ge", 0.8755, 0.1347, 0.3306], ["Ge", 0.6155, 0.8771, 0.3317], ["Ge", 0.8746, 0.6212, 0.3282], ["Ge", 0.9999, 0.2528, 0.2934], ["Ge", 0.2525, 0.0016, 0.2962], ["Ge", 0.0016, 0.755, 0.2958], ["Ge", 0.2546, 0.5016, 0.296], ["Ge", 0.5026, 0.2527, 0.297], ["Ge", 0.7501, 0.0, 0.2962], ["Ge", 0.4977, 0.7484, 0.2951], ["Ge", 0.7452, 0.4925, 0.2952], ["Ge", 0.125, 0.125, 0.2585], ["Ge", 0.375, 0.375, 0.2585], ["Ge", 0.125, 0.625, 0.2585], ["Ge", 0.375, 0.875, 0.2585], ["Ge", 0.625, 0.125, 0.2585], ["Ge", 0.875, 0.375, 0.2585], ["Ge", 0.625, 0.625, 0.2585], ["Ge", 0.875, 0.875, 0.2585], ["Ge", 0.0, 0.0, 0.2216], ["Ge", 0.25, 0.25, 0.2216], ["Ge", 0.0, 0.5, 0.2216], ["Ge", 0.25, 0.75, 0.2216], ["Ge", 0.5, 0.0, 0.2216], ["Ge", 0.75, 0.25, 0.2216], ["Ge", 0.5, 0.5, 0.2216], ["Ge", 0.75, 0.75, 0.2216], ["Ge", 0.125, 0.375, 0.1846], ["Ge", 0.375, 0.125, 0.1846], ["Ge", 0.125, 0.875, 0.1846], ["Ge", 0.375, 0.625, 0.1846], ["Ge", 0.625, 0.375, 0.1846], ["Ge", 0.875, 0.125, 0.1846], ["Ge", 0.625, 0.875, 0.1846], ["Ge", 0.875, 0.625, 0.1846], ["Ge", 0.0, 0.25, 0.1477], ["Ge", 0.25, 0.0, 0.1477], ["Ge", 0.0, 0.75, 0.1477], ["Ge", 0.25, 0.5, 0.1477], ["Ge", 0.5, 0.25, 0.1477], ["Ge", 0.75, 0.0, 0.1477], ["Ge", 0.5, 0.75, 0.1477], ["Ge", 0.75, 0.5, 0.1477], ["Ge", 0.125, 0.125, 0.1108], ["Ge", 0.375, 0.375, 0.1108], ["Ge", 0.125, 0.625, 0.1108], ["Ge", 0.375, 0.875, 0.1108], ["Ge", 0.625, 0.125, 0.1108], ["Ge", 0.875, 0.375, 0.1108], ["Ge", 0.625, 0.625, 0.1108], ["Ge", 0.875, 0.875, 0.1108], ["Ge", 0.0021, 0.9988, 0.0739], ["Ge", 0.2496, 0.2488, 0.0752], ["Ge", 0.9982, 0.4987, 0.0739], ["Ge", 0.2519, 0.7505, 0.0743], ["Ge", 0.4997, 0.0022, 0.0732], ["Ge", 0.7522, 0.2468, 0.0732], ["Ge", 0.5019, 0.4993, 0.0727], ["Ge", 0.7433, 0.756, 0.0734], ["Ge", 0.1244, 0.3672, 0.0384], ["Ge", 0.3578, 0.1148, 0.0381], ["Ge", 0.1354, 0.8824, 0.0374], ["Ge", 0.3802, 0.6321, 0.0368], ["Ge", 0.6245, 0.3684, 0.0354], ["Ge", 0.8767, 0.1192, 0.0368], ["Ge", 0.6263, 0.8858, 0.0343], ["Ge", 0.8684, 0.6267, 0.0393], ["Ge", 0.0311, 0.2153, 0.0018], ["Ge", 0.2377, 0.9826, 0.9869], ["Ge", 0.0185, 0.733, 0.0069], ["Ge", 0.2276, 0.5206, 0.0071], ["Ge", 0.4785, 0.2493, 0.002], ["Ge", 0.7554, 0.0078, 0.9934], ["Ge", 0.4734, 0.7861, 0.0001], ["Ge", 0.7553, 0.4948, 0.0019], ["O", 0.689, 0.6767, 0.5398], ["O", 0.7825, 0.5869, 0.6445], ["P", 0.8451, 0.8394, 0.8389], ["O", 0.2628, 0.1099, 0.8736], ["O", 0.6759, 0.5963, 0.9763], ["O", 0.2878, 0.3435, 0.3943], ["O", 0.3797, 0.4286, 0.9128], ["O", 0.8077, 0.2929, 0.6595], ["P", 0.9832, 0.1643, 0.8117], ["O", 0.8624, 0.4065, 0.9799], ["O", 0.0278, 0.9037, 0.6184], ["O", 0.6378, 0.1443, 0.4537], ["O", 0.9222, 0.8983, 0.5638], ["O", 0.2472, 0.7254, 0.4201], ["O", 0.9839, 0.2649, 0.6176], ["O", 0.5521, 0.3767, 0.872], ["O", 0.1626, 0.9062, 0.9517], ["P", 0.8511, 0.9123, 0.5284], ["O", 0.0464, 0.6287, 0.5413], ["O", 0.9139, 0.8276, 0.4489], ["P", 0.6375, 0.9986, 0.9179], ["O", 0.7187, 0.7328, 0.4661], ["O", 0.1069, 0.0308, 0.568], ["O", 0.9733, 0.4569, 0.9228], ["O", 0.9907, 0.0576, 0.7846], ["O", 0.494, 0.9978, 0.9213], ["P", 0.8607, 0.2891, 0.6207], ["P", 0.2329, 0.9768, 0.8641], ["P", 0.887, 0.8265, 0.9482], ["P", 0.7186, 0.4999, 0.6213], ["O", 0.7622, 0.1611, 0.9744], ["O", 0.1249, 0.1421, 0.3844], ["O", 0.6976, 0.1209, 0.3886], ["O", 0.6482, 0.5557, 0.5925], ["O", 0.1037, 0.6065, 0.0024], ["O", 0.5221, 0.8288, 0.5216], ["O", 0.8977, 0.9539, 0.8591], ["O", 0.8776, 0.7186, 0.7144], ["O", 0.7531, 0.9686, 0.4325], ["B", 0.8898, 0.412, 0.4182], ["O", 0.9878, 0.7454, 0.9615], ["P", 0.911, 0.4904, 0.4841], ["P", 0.6761, 0.114, 0.6188], ["O", 0.0094, 0.2684, 0.9582], ["O", 0.8239, 0.2889, 0.9248], ["O", 0.5097, 0.1357, 0.9695], ["P", 0.7321, 0.9079, 0.6623], ["O", 0.8558, 0.4727, 0.5175], ["P", 0.377, 0.4457, 0.9509], ["O", 0.1209, 0.6435, 0.3704], ["O", 0.5253, 0.7374, 0.9585], ["P", 0.4278, 0.1006, 0.9395], ["O", 0.3686, 0.3347, 0.4535], ["O", 0.3929, 0.916, 0.6479], ["O", 0.8836, 0.7869, 0.5108], ["P", 0.0013, 0.8787, 0.882], ["B", 0.8345, 0.6938, 0.6263], ["O", 0.8798, 0.0124, 0.5068], ["O", 0.0085, 0.8642, 0.6797], ["O", 0.2989, 0.5311, 0.4457], ["O", 0.7216, 0.8996, 0.5403], ["O", 0.5114, 0.7104, 0.6558], ["P", 0.0501, 0.795, 0.6449], ["P", 0.0515, 0.9223, 0.5782], ["O", 0.2246, 0.5984, 0.563], ["O", 0.7764, 0.1927, 0.6024], ["O", 0.458, 0.6542, 0.4186], ["P", 0.62, 0.7964, 0.5438], ["O", 0.8646, 0.1959, 0.8217], ["O", 0.6755, 0.9323, 0.8881], ["O", 0.9183, 0.6242, 0.47], ["O", 0.9209, 0.8574, 0.8005], ["O", 0.356, 0.8744, 0.3803], ["O", 0.2953, 0.9238, 0.4846], ["P", 0.8429, 0.7389, 0.4744], ["O", 0.7827, 0.7639, 0.9369], ["O", 0.6694, 0.9622, 0.9552], ["P", 0.1719, 0.7112, 0.5425], ["O", 0.1601, 0.7416, 0.5015], ["O", 0.0941, 0.981, 0.8724], ["O", 0.378, 0.9018, 0.9905], ["P", 0.2123, 0.8222, 0.9229], ["P", 0.2923, 0.8064, 0.4986], ["P", 0.4872, 0.8353, 0.6557], ["B", 0.3097, 0.4305, 0.4655], ["O", 0.3825, 0.3328, 0.974], ["O", 0.1336, 0.1025, 0.9967], ["O", 0.636, 0.4197, 0.6442], ["B", 0.6973, 0.672, 0.5779], ["O", 0.83, 0.8176, 0.3894], ["O", 0.8042, 0.9236, 0.696], ["O", 0.9415, 0.9094, 0.9184], ["O", 0.8792, 0.9176, 0.9795], ["O", 0.6287, 0.3238, 0.954], ["O", 0.3071, 0.7712, 0.5382], ["O", 0.8367, 0.3303, 0.3982], ["P", 0.408, 0.3229, 0.4138], ["O", 0.3642, 0.7102, 0.476], ["O", 0.3449, 0.3055, 0.8608], ["O", 0.8115, 0.6908, 0.5912], ["O", 0.1077, 0.2523, 0.4973], ["O", 0.1113, 0.4117, 0.5444], ["O", 0.1005, 0.2083, 0.8187], ["O", 0.2822, 0.7244, 0.9356], ["O", 0.5985, 0.0539, 0.5952], ["P", 0.4321, 0.422, 0.8695], ["P", 0.649, 0.0691, 0.4236], ["O", 0.4774, 0.5252, 0.9656], ["P", 0.8601, 0.9025, 0.4186], ["O", 0.9536, 0.7049, 0.637], ["O", 0.9644, 0.9132, 0.7395], ["O", 0.1698, 0.7529, 0.6463], ["P", 0.7134, 0.2321, 0.943], ["O", 0.9745, 0.4876, 0.4074], ["O", 0.2621, 0.9347, 0.8298], ["P", 0.67, 0.3075, 0.668], ["O", 0.8091, 0.4082, 0.6048], ["O", 0.9585, 0.9856, 0.4077], ["O", 0.0493, 0.4651, 0.483], ["O", 0.4902, 0.4306, 0.4088], ["O", 0.5985, 0.9106, 0.6714], ["P", 0.1279, 0.3747, 0.505], ["O", 0.6361, 0.3136, 0.7038], ["O", 0.5473, 0.9853, 0.4123], ["O", 0.5979, 0.5917, 0.912], ["O", 0.7548, 0.028, 0.6431], ["O", 0.4173, 0.1969, 0.9113], ["O", 0.6693, 0.1384, 0.9154], ["O", 0.7764, 0.9954, 0.7678], ["O", 0.2576, 0.4977, 0.9615], ["O", 0.1032, 0.7903, 0.8994], ["O", 0.6559, 0.6187, 0.3856], ["P", 0.8963, 0.9589, 0.7743], ["O", 0.2539, 0.4273, 0.497], ["O", 0.1216, 0.8049, 0.5688], ["O", 0.3054, 0.0775, 0.9521], ["P", 0.0977, 0.5293, 0.5663], ["P", 0.9146, 0.8386, 0.7089], ["O", 0.615, 0.1998, 0.6462], ["P", 0.3443, 0.6585, 0.4386], ["O", 0.9536, 0.7679, 0.8599], ["P", 0.9233, 0.3665, 0.9446], ["O", 0.3814, 0.524, 0.8525], ["O", 0.7645, 0.8028, 0.6421], ["O", 0.4611, 0.2103, 0.4038], ["O", 0.6109, 0.7738, 0.5841], ["P", 0.3855, 0.1793, 0.8695], ["O", 0.2847, 0.9062, 0.8964], ["O", 0.0501, 0.5086, 0.6004], ["P", 0.5772, 0.6154, 0.9483], ["O", 0.8579, 0.4186, 0.4533], ["O", 0.4751, 0.1161, 0.8507]]}, "definitions": "The barrier for holes is the channel's valence edge less the insulator's, and that for electrons is the insulator's conduction edge less the channel's. By our own rule, the glass's valence edge passes over one filled level for every 20 anions, which in oxides usually puts it 0.2 to 0.7 eV under the highest, and with nitrogen can put it further. Its conduction edge passes over up to as many empty levels that are spread over fewer than ten atoms.", "run_times": ["r²SCAN and HSE06 on the channel's crystal in our DFT code (8 atoms): 44 s on 16 vCPUs (Intel Xeon).", "melt, quench and vibrations of the glass with PET-MAD, 6 runs (109 atoms): 2,769 to 3,545 s each on 4 vCPUs (AMD EPYC).", "r²SCAN relaxation of the glass in our DFT code, 5 runs (109 atoms): 585 to 1,845 s each on 16 vCPUs (AMD EPYC, Intel Xeon).", "levels of the glass in our DFT code, once with HSE06 and twice with dielectric-dependent PBE0, 5 runs (109 atoms): 256 to 562 s each on 16 vCPUs (AMD EPYC, Intel Xeon).", "r²SCAN relaxation of the glass in our DFT code, with no result: 3,229 s on 16 vCPUs (Intel Xeon).", "melt and quench of the insulator on the channel with PET-MAD, 10 runs (240 atoms): 537 to 1,461 s each on 16 vCPUs (AMD EPYC, Intel Xeon).", "r²SCAN relaxation of the stack in our DFT code, 10 runs (240 atoms): 346 to 1,359 s each on 16 vCPUs (AMD EPYC, Intel Xeon)."]}